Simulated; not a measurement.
{"formula": "AgNiF2", "space_group": "R-3m", "property": "relaxed structure and formation energy", "method": {"name": "r²SCAN+U+rVV10 (U = 2.4 eV on Ni)", "program": "dft", "known_error": "On oxides and halides with a U in our tests, it missed measured formation enthalpies by 0.03 eV per atom and volumes by 2% on average; but in 131 F-rich crystals, r²SCAN+rVV10, mostly without a U, made every volume smaller than the measured one, by 6% on average. Its competing phases and elements may have used any of our builds. Put on one zero, their energies agreed within 0.13 meV per atom in nine of ten, but about one magnetic run in fifty ended in another state."}, "notes": ["A learned potential took the relaxation's first steps, and DFT finished it. No distortion of lower symmetry was looked for, except any that an order of spins or orbitals brings, so the crystal may be unstable against one.", "The hull is built from a list of measured and predicted phases of these elements, in the same method. Most of those were relaxed by a learned potential and then loosely by DFT, which in a few left the potential's cell as it was.", "The energies of the metals with a U, and of O₂, F₂ and Cl₂, each have a shift that is fitted to measured formation enthalpies.", "In our tests on fluorides of Cr and Co, the method favoured the metal's higher valence by about 0.2 eV per metal atom, which bears on the energy above the hull.", "The states at the Fermi level are averaged over about 0.1 eV.", "The formation energy is relative to fcc Ag, Ni's fitted energy and F₂'s fitted energy.", "Our list of phases has no other structure of this formula, so none was compared.", "r²SCAN+U+rVV10 can choose the wrong magnetic order, or give one to a crystal that really has none."], "caution": "Some of these results are doubtful; see the notes after them.", "values": {"formation_energy_eV_per_atom": -1.427, "energy_above_hull_meV_per_atom": 293, "band_gap_eV": 0.0, "states_at_fermi_level_per_eV_per_atom": 0.07, "unenhanced_sommerfeld_coefficient_mJ_per_K2_per_mol_of_atoms": 0.17, "density_g_per_cm3": 5.65, "volume_Å3_per_atom": 15.04, "magnetic_order": "ferromagnetic", "kind_of_order_is_decided_in_this_method": false, "net_moment_μB_per_formula_unit": 2.0, "dimensions_of_bonding": 2, "is_polar": false, "nearest_neighbours_Å": {"Ni–F": 1.99, "Ag–Ag": 2.94}, "neighbours": {"Ag": "6 Ag at 2.94 Å", "Ni": "6 F at 1.99 Å [NiF₆ octahedron, angles 85 to 95°]", "F": "3 Ni at 1.99 Å"}, "shortest_distances_of_other_pairs_Å": {"Ni–Ni": 2.94}, "lowest_mixture_of_other_formulas": [{"formula": "NiF2", "space_group": "P4_2/mnm", "share_of_atoms": 0.75, "formation_energy_eV_per_atom": -2.294, "structure_is_from": "the Materials Project"}, {"formula": "Ag", "share_of_atoms": 0.25}], "energy_above_that_mixture_meV_per_atom": 293}, "structure": {"cell": {"a": 2.943, "c": 24.058}, "sites": [["Ag", "3a", 0, 0, 0], ["Ni", "3b", 0, 0, 0.5], ["F", "6c", 0, 0, 0.1236]], "relaxed_in": "r²SCAN+U+rVV10 (U = 2.4 eV on Ni)", "before_relaxation": {"source": "a calculated one from the Alexandria database", "space_group": "R-3m", "cell": {"a": 3.002, "c": 25.496}, "sites": [["Ag", "3a", 0, 0, 0], ["Ni", "3b", 0, 0, 0.5], ["F", "6c", 0, 0, 0.1263]]}}, "notes_on_the_results": {"notes": ["Another state ties with parallel spins, which are shown by convention.", "Through its 6 F, Ni shares edges with 6 Ni. That count leaves out Ag.", "The strongest bonds, judged by their lengths, form layers, and the shortest contact between those is Ag–F at 2.97 Å.", "The magnetic order is undecided, since the lowest states are too close to rank with confidence.", "Occupations of the d shells' natural orbitals, out of 1 for each spin, with U = 2.4 eV on Ni: Ni, majority 1.00 × 5 and minority 1.00 × 3, 0.12 × 2.", "The electrons with a U may settle in several states, and this is the lowest that a search found in this cell.", "The crystal comes out as a metal with its U, which suits insulators: a U favours moments, and an order of charges or orbitals that would open a gap can be missed."]}, "run_times": {"relaxation_and_ground_state": ["The learned potential PET-OMat, first guess at the structure, which DFT may not use (4 atoms): 12 s on 4 vCPUs (AMD EPYC).", "r²SCAN+U+rVV10 single point, 11 runs: from 6 s (4 atoms, 578 k-points, light settings) to 15 s (4 atoms, 1,600 k-points, spin-polarised, light settings) on 4 vCPUs (AMD EPYC), summing to 94 s.", "r²SCAN+U+rVV10 single point, 8 runs (spin-polarised, light settings): from 8 s (8 atoms, 392 k-points) to 53 s (16 atoms, 400 k-points) on 16 vCPUs (AMD EPYC), summing to 2.5 min.", "r²SCAN+U+rVV10 search for the lowest filling of the orbitals, 2 runs (4 atoms, 49 k-points, spin-polarised, light settings): 7 to 8 s each on 4 vCPUs (AMD EPYC).", "r²SCAN+U+rVV10 relaxation, 6 runs (spin-polarised): from 11 s (4 atoms, 675 k-points, 7 steps) to 1.9 min (16 atoms, 1,568 k-points, 3 steps) on 16 vCPUs, summing to 4.5 min.", "r²SCAN+U+rVV10 single point with band energies (4 atoms, 6,272 k-points, bands at 438 k-points, spin-polarised): 19 s on 16 vCPUs (AMD EPYC).", "Together these used 2.1 vCPU-hours."]}}